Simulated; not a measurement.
{"formula": "SrHfBi2", "space_group": "R-3m", "property": "band gap", "method": {"name": "HSE06, without phonons or spin–orbit coupling, but for the values that name the coupling", "program": "dft", "known_error": "In our tests HSE06 closed several narrow gaps, of up to 0.3 eV, and an optical one of 0.75 eV. A zero can also be false where the real crystal has a lower symmetry."}, "values": {"band_gap_eV": 0.0, "band_gap_with_spin_orbit_eV": 0.0}, "structure": {"cell": {"a": 4.354, "c": 22.96}, "sites": [["Sr", "3a", 0, 0, 0], ["Hf", "3b", 0, 0, 0.5], ["Bi", "6c", 0, 0, 0.2383]], "relaxed_in": "r²SCAN+rVV10", "starting_structure": "a calculated one from the Alexandria database"}, "ground_state": {"method": "r²SCAN+rVV10", "program": "dft", "energy_above_hull_meV_per_atom": 0, "band_gap_eV": 0.0, "band_gap_with_spin_orbit_eV": 0.0, "magnetic_order": "none"}, "notes_on_the_results": {"notes": ["When HSE06 is made self-consistent with spin–orbit coupling, there is still no gap.", "The remaining notes are on the crystal's structure and ground state.", "Spin–orbit coupling takes the ground state's density of states at the Fermi level from 0.18 to 0.23 per eV per atom."]}, "run_times": {"this_property": ["HSE06 single point (4 atoms, 108 k-points): 11 s on 16 vCPUs (AMD EPYC).", "r²SCAN+SOC single point with band energies (4 atoms, 256 k-points, with a search for the band edges over many further k-points): 7 s on 16 vCPUs (AMD EPYC).", "HSE06+SOC single point with band energies (4 atoms, 108 k-points, bands at 1 k-point): 66 s on 16 vCPUs (AMD EPYC).", "r²SCAN single point, 2 runs (4 atoms): 5 s (81 k-points) and 15 s (2,025 k-points) on 4 vCPUs (AMD EPYC).", "r²SCAN single point with band energies (4 atoms, 392 k-points, bands at 180 k-points): 13 s on 4 vCPUs (AMD EPYC).", "Together these used 25 vCPU-minutes."]}}